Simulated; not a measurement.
{"title": "On NiCl₂(10-14), one Ni atom takes 1 CNCH₃", "sort": "ligand addition", "process": "A model of a step in thermal atomic layer etching. Materials and reagents are varied systematically, so this pair needn't be a known or workable etch.", "surface": "NiCl₂(10-14). The reacting atom is one of the top Ni atoms, chosen for its low coordination. It starts with 5 Cl as neighbours, of which no Cl is terminal.", "notation": "Each energy is that of its equation's right side less the left, so it's negative where energy is released. What isn't in square brackets is a gas.", "series": [{"series": "On chlorides, heavier halides and chlorinated surfaces, a metal atom takes 1 CNCH₃", "what_changes": "the surface", "here": "NiCl₂(10-14)"}, {"series": "On the (10-14) face of a dichloride of the CdCl₂ type, a metal atom takes 1 CNCH₃", "what_changes": "the compound", "here": "NiCl₂"}, {"series": "On NiCl₂(10-14), one Ni atom takes 1 of a neutral base", "what_changes": "the ligand", "here": "CNCH₃"}, {"series": "On NiCl₂(10-14), one Ni atom takes one CNCH₃ after another", "what_changes": "their number", "here": 1}], "method": {"slab": "The slab was cut from the crystal, at r²SCAN+rVV10's lattice, as a stoichiometric and nonpolar one whose ending the learned potential PET-MAD chose. Both its sides were relaxed in r²SCAN+rVV10 before its lowest atoms were held. Its ions start in high spin, all parallel. The searches for lower electronic states keep that order, and no Hubbard U is used. For this record DFT relaxed all but the 18 held atoms of the slab's 72 (Ni₂₄Cl₄₈), in a periodic cell of 12.48 by 12.48 Å at 112° (1.44 nm²) that is 27.5 Å high.", "dft": "Plane-wave PAW DFT in our DFT code, with a cutoff of 570 eV (around which the plane waves fade out), the Γ point alone, Gaussian smearing of 0.02 eV and a dipole correction. Each gas is one molecule in a box, at the same cutoff. Structures were converged on r²SCAN+rVV10's own forces, to 0.03 eV/Å unless a doubt says otherwise, by our optimiser, in which a learned potential only chooses the next point. Each energy is then a single point with a search for lower electronic states, magnetic ones included. The values in HSE06-D3(BJ), rev-vdW-DF2, RPBE and ωB97M-V are such single points on r²SCAN+rVV10's structures, and not those methods' own minima or saddles. RPBE has no dispersion term, so can put a state that dispersion binds, as it does a large adsorbed molecule, far too high.", "search": "Each changed surface was searched with the potential PET-MAD-S 1.6, learned from r²SCAN without spin, with D3(BJ) added, in 288 to 480 relaxations from random starts, short hot dynamics, ligands placed anew and hops of anions. That potential was shown Mg in place of Ni, and Zn for the reacting atom, and in a second search Ni itself there, for low spin. The lowest forms were then annealed and ranked again by a second learned potential, for further starts. Only forms in which every ligand is whole and bonded to the reacting atom, and no other metal atom has moved by over 1.6 Å, were counted. Those counts include a deeper search, from new starts and with more moves of anions, for the surface without its Ni atom and 2 Cl. The vacancy was also searched without the limit on moves, which gained 0.1 eV at most. Molecules' shapes and spins were searched with the learned potential OrbMol-v2. DFT relaxed the lowest one or few of each, and its own lowest is given. A lower form may exist.", "crystal": "The bulk crystal is NiCl₂ in the space group R-3m, relaxed in r²SCAN+rVV10, with a 7×7×7 mesh of k-points. It starts as a ferromagnet, and its largest moment in μB ends at 1.7 in HSE06-D3(BJ), 1.5 in RPBE, 1.4 in rev-vdW-DF2, 1.6 in r²SCAN+rVV10 and 1.7 in ωB97M-V."}, "known_errors": ["This sort of step hasn't been checked against measurements on surfaces.", "A search with twice the effort and another seed led DFT to a form of one of the changed surfaces over 0.1 eV lower in 11 of 46 repeated cases (by up to 1.33 eV). Those repeats were made without any deeper search. On halides, slabs with 1.5 to 2.1 times the atoms changed 12 cases' energies by 0.076 eV on average (2.1% of their mean size), and by at most 0.22. VASP, on the same structures and where it found the same total moments, changed 26 cases' energies by 0.035 eV on average (1.3% of their mean size), and by at most 0.18. A finer k-mesh changed 24 cases' energies by 0.007 eV on average (0.2% of their mean size), and by at most 0.08.", "With two or more ligands on the atom, one search alone can miss a far lower form. ", "Molecules and crystals passed our check of the changes between like cases, against measured or tabulated enthalpies, which include the vibrations that these energies lack. r²SCAN+rVV10's mean errors, with their shares of the enthalpies' mean size, were 0.17 eV (5%) for 19 sublimations of halides, 0.10 eV (9%) for 13 gaseous dimers and adducts, 0.31 eV (33%) for 9 gas reactions that each exchange two to four F for Cl (half of it from InF₃ alone) and 0.33 eV (35%) for 4 reactions that form gaseous acetylacetonates. In the first two groups its values mostly lie above the enthalpies. On r²SCAN+rVV10's structures the four shares were 4, 8, 50 and 52% in HSE06-D3(BJ); 11, 10, 39 and 46% in rev-vdW-DF2; 43, 42, 41 and 53% in RPBE; 4, 5, 35 and 24% in ωB97M-V.", "Energies are electronic ones, extrapolated to no smearing, with no zero-point, thermal or entropy terms and no spin–orbit coupling. They hold for this slab and coverage, and the slab's size wasn't varied for this case.", "These are differences between minima. No barrier was calculated, nor any decomposition of the ligands, and each gas is the one written molecule, though some would condense or form larger ones."], "values": [{"quantity": "energy to take up the last ligand", "definition": "[the starting surface] + CNCH₃ → [the surface with 1 CNCH₃ on its Ni atom]", "eV": {"r²SCAN+rVV10": -1.2, "HSE06-D3(BJ)": -1.04, "rev-vdW-DF2": -1.17, "RPBE": -0.75, "ωB97M-V": -0.99}, "agreement": "The 4 methods with dispersion agree on the sign, and span 0.21 eV, or 17% of r²SCAN+rVV10's value. RPBE, without dispersion, has the same sign as r²SCAN+rVV10."}, {"quantity": "energy for the atom to leave with its ligands", "definition": "[the surface with 1 CNCH₃ on its Ni atom] → [the surface without its Ni atom and 2 Cl] + NiCl₂(CNCH₃)", "eV": {"r²SCAN+rVV10": 3.22, "HSE06-D3(BJ)": 3.11, "rev-vdW-DF2": 2.65, "RPBE": 1.07, "ωB97M-V": 3.34}, "agreement": "The 4 methods with dispersion agree on the sign, and span 0.69 eV, or 21% of r²SCAN+rVV10's value. RPBE, without dispersion, has the same sign as r²SCAN+rVV10."}, {"quantity": "energy for the atom to leave as its plain halide", "definition": "[the starting surface] → [the surface without its Ni atom and 2 Cl] + NiCl₂", "eV": {"r²SCAN+rVV10": 3.42, "HSE06-D3(BJ)": 3.31, "rev-vdW-DF2": 2.75, "RPBE": 1.39, "ωB97M-V": 3.47}, "agreement": "The 4 methods with dispersion agree on the sign, and span 0.72 eV, or 21% of r²SCAN+rVV10's value. RPBE, without dispersion, has the same sign as r²SCAN+rVV10."}, {"quantity": "energy of the whole removal from this site", "definition": "[the starting surface] + CNCH₃ → [the surface without its Ni atom and 2 Cl] + NiCl₂(CNCH₃)", "eV": {"r²SCAN+rVV10": 2.02, "HSE06-D3(BJ)": 2.07, "rev-vdW-DF2": 1.47, "RPBE": 0.32, "ωB97M-V": 2.35}, "agreement": "The 4 methods with dispersion agree on the sign, and span 0.88 eV, or 44% of r²SCAN+rVV10's value. RPBE, without dispersion, has the same sign as r²SCAN+rVV10."}, {"quantity": "energy of the whole removal from the bulk crystal", "definition": "[one Ni atom's share of the bulk crystal] + CNCH₃ → NiCl₂(CNCH₃)", "eV": {"r²SCAN+rVV10": 1.21, "HSE06-D3(BJ)": 1.32, "rev-vdW-DF2": 0.76, "RPBE": -0.18, "ωB97M-V": 1.51}, "agreement": "The 4 methods with dispersion agree on the sign, and span 0.75 eV, or 62% of r²SCAN+rVV10's value. RPBE, without dispersion, has the opposite sign to r²SCAN+rVV10."}], "notes": ["For NiCl₂(CNCH₃), a form whose total moment is 2 μB smaller lies only 0.20 eV higher in r²SCAN+rVV10. The other methods didn't calculate it."], "states": {"about": "All of these are r²SCAN+rVV10's, unless a key names another method. An atom's number is its place in the cell, and a bonded neighbour is any atom within about 1.3 times the sum of the covalent radii. Atoms' moments are Hirshfeld's. A slab's gap and edges are those of the whole thin slab at its k-points, surface states and underside included, so they aren't the material's own. Where a molecule has no bound empty level, its LUMO is a state of its box. The dipole is the whole cell's, and is positive where its positive end is on top. Numbers differ from state to state. Positions are those of the reacting atom, its ligands and their bonded neighbours, or of the atoms around a vacancy, with the vacuum along +z.", "each": [{"state": "the starting surface", "formula": "Ni₂₄Cl₄₈", "bonded_neighbours_Å": {"Ni23": "Cl61 2.30, Cl66 2.30, Cl48 2.32, Cl58 2.41, Cl57 2.41"}, "bonds_that_tie_it_to_the_surface_Å": {"Ni23": [2.3, 2.3, 2.32, 2.41, 2.41]}, "bader_charges_e": {"Ni23": 1.11}, "moments_muB": {"cell": 48.0, "Ni23": 1.62, "sizes on the other Ni": "1.59 to 1.62"}, "gap_eV": {"r²SCAN+rVV10": 1.77, "HSE06-D3(BJ)": 3.66}, "band_edges_from_the_vacuum_eV": {"r²SCAN+rVV10": {"highest_filled": -6.74, "lowest_empty": -4.97}, "HSE06-D3(BJ)": {"highest_filled": -7.54, "lowest_empty": -3.88}}, "dipole_e_Å": 0.0, "positions_Å": "Ni23 9.66 1.98 13.49; Cl48 9.74 2.10 11.17; Cl57 9.17 4.34 13.56; Cl58 12.03 2.41 13.56; Cl61 10.26 -0.20 13.86; Cl66 7.41 1.73 13.87"}, {"state": "the surface with 1 CNCH₃ on its Ni atom", "formula": "Ni₂₄C₂H₃NCl₄₈", "other_starts_relaxed_by_dft_lie_higher_by_eV": [0.0, 0.0, 0.0, 0.02, 0.02], "bonded_neighbours_Å": {"Ni23": "C73 1.94, Cl61 2.37, Cl66 2.37, Cl58 2.46, Cl57 2.46, Cl48 2.47"}, "bonds_that_tie_it_to_the_surface_Å": {"Ni23": [2.37, 2.37, 2.46, 2.46, 2.47]}, "ligands'_bonds_to_metal_atoms_Å": ["CNCH₃: C73–Ni23 1.94"], "rise_from_its_starting_place_Å": 0.28, "bader_charges_e": {"Ni23": 1.12, "C73": 0.96, "sum over the ligands": 0.11}, "moments_muB": {"cell": 48.0, "Ni23": 1.56, "sizes on the other Ni": "1.59 to 1.62"}, "gap_eV": {"r²SCAN+rVV10": 1.69, "HSE06-D3(BJ)": 3.57}, "band_edges_from_the_vacuum_eV": {"r²SCAN+rVV10": {"highest_filled": -5.34, "lowest_empty": -3.65}, "HSE06-D3(BJ)": {"highest_filled": -6.12, "lowest_empty": -2.55}}, "dipole_e_Å": 1.13, "positions_Å": "Ni23 9.70 2.04 13.76; Cl48 9.74 2.11 11.30; Cl57 9.13 4.43 13.56; Cl58 12.13 2.41 13.56; Cl61 10.31 -0.25 13.82; Cl66 7.35 1.75 13.82; C73 9.81 2.21 15.69; N74 9.88 2.32 16.84; C75 9.96 2.46 18.25; H76 10.54 1.64 18.66; H77 10.46 3.41 18.48; H78 8.96 2.46 18.67"}, {"state": "CNCH₃", "formula": "C₂H₃N", "bader_charges_e": {"C1": 0.94}}, {"state": "the surface without its Ni atom and 2 Cl", "formula": "Ni₂₃Cl₄₆", "other_starts_relaxed_by_dft_lie_higher_by_eV": [0.0, 1.11], "bonded_neighbours_Å": {"Cl47": "Ni19 2.32, Ni16 2.32", "Cl57": "Ni23 2.20, Ni19 2.41", "Cl56": "Ni22 2.20, Ni16 2.41", "Ni23": "Cl57 2.20, Cl59 2.24, Cl60 2.29, Cl58 2.30", "Ni22": "Cl56 2.20, Cl63 2.24, Cl54 2.29, Cl45 2.29", "Cl59": "Ni23 2.24, Ni17 2.34", "Ni21": "Cl52 2.36, Cl53 2.37, Cl55 2.38, Cl58 2.40, Cl33 2.40, Cl60 2.44", "Ni17": "Cl61 2.29, Cl33 2.32, Cl59 2.34, Cl48 2.39, Cl60 2.41"}, "moments_muB": {"cell": 46.0, "sizes on the other Ni": "1.59 to 1.64"}, "gap_eV": {"r²SCAN+rVV10": 1.41, "HSE06-D3(BJ)": 3.27}, "dipole_e_Å": 0.2, "positions_Å": "Ni17 15.47 -1.84 13.50; Ni21 15.00 0.59 11.11; Ni22 6.77 4.25 13.47; Ni23 12.85 0.17 13.47; Cl47 9.73 2.09 11.12; Cl56 8.97 4.28 13.61; Cl57 12.05 2.21 13.61; Cl59 13.18 -2.00 13.97"}, {"state": "NiCl₂(CNCH₃)", "formula": "NiC₂H₃NCl₂", "other_starts_relaxed_by_dft_lie_higher_by_eV": [0.2], "bonded_neighbours_Å": {"Ni1": "C4 1.88, Cl3 2.11, Cl2 2.11"}, "bader_charges_e": {"Ni1": 1.03, "Cl2": -0.57, "Cl3": -0.57, "C4": 0.93}, "moments_muB": {"molecule": 2.0, "Ni1": 1.52, "Cl2": 0.21, "Cl3": 0.21}, "homo_lumo_gap_eV": {"r²SCAN+rVV10": 1.45, "HSE06-D3(BJ)": 3.43}, "positions_Å": "Ni1 7.29 6.78 8.38; Cl2 7.36 6.72 6.27; Cl3 6.20 6.25 10.10; C4 8.85 7.67 8.96; N5 9.81 8.22 9.31; C6 10.97 8.89 9.74; H7 11.15 9.76 9.11; H8 10.84 9.21 10.78; H9 11.82 8.21 9.67"}, {"state": "NiCl₂", "formula": "NiCl₂", "bonded_neighbours_Å": {"Ni1": "Cl3 2.04, Cl2 2.04"}, "bader_charges_e": {"Ni1": 0.99, "Cl3": -0.49}, "moments_muB": {"molecule": 2.0, "Ni1": 1.55, "Cl2": 0.22, "Cl3": 0.22}}]}, "run_times": ["r²SCAN+rVV10 relaxation in our DFT code, with the learned potential PET-MAD choosing the steps, 15 runs (69 to 78 atoms): 149 to 1,460 s each on 16 vCPUs (AMD EPYC, Intel Xeon).", "r²SCAN+rVV10 single point in our DFT code, with a search for lower electronic states, 15 runs (69 to 78 atoms): 85 to 393 s each on 16 vCPUs (AMD EPYC, Intel Xeon).", "search for low forms with the learned potential PET-MAD and D3(BJ), 4 runs (69 to 78 atoms): 666 to 751 s each on 16 vCPUs (AMD EPYC, Intel Xeon).", "search for low forms with the learned potential PET-MAD and D3(BJ), 3 runs (69 to 72 atoms): 618 to 865 s each on 32 vCPUs (AMD EPYC, Intel Xeon).", "rev-vdW-DF2 single point in our DFT code, with a search for lower electronic states, 4 runs (69 to 78 atoms): 80 to 154 s each on 16 vCPUs (AMD EPYC, Intel Xeon 6975P-C).", "RPBE single point in our DFT code, with a search for lower electronic states, 4 runs (69 to 78 atoms): 42 to 64 s each on 16 vCPUs (AMD EPYC).", "HSE06-D3(BJ) single point in our DFT code, with a search for lower electronic states, 3 runs (69 to 72 atoms): 21 to 25 s each on one H200.", "ωB97M-V single point in our DFT code, with a search for lower electronic states, 3 runs (69 to 72 atoms): 49 to 63 s each on one H200.", "anneals by molecular dynamics, and relaxations with a learned potential, and not DFT, 3 runs (69 to 78 atoms): 93 to 121 s each on one shared H100.", "HSE06-D3(BJ) single point in our DFT code, with a search for lower electronic states (78 atoms): 24 s on one H100.", "ωB97M-V single point in our DFT code, with a search for lower electronic states (78 atoms): 52 s on one H100.", "search for a molecule's low forms with the learned potential OrbMol-v2, 3 runs (3 to 9 atoms): 17 to 27 s each on 8 vCPUs (AMD EPYC).", "r²SCAN+rVV10 relaxation of a molecule in our DFT code, with the learned potential OrbMol-v2 choosing the steps, 4 runs (3 to 9 atoms): 23 to 224 s each on 16 vCPUs (AMD EPYC, Intel Xeon).", "r²SCAN+rVV10 single point of a molecule in our DFT code, with a search for lower electronic states, 3 runs (3 to 9 atoms): 38 to 345 s each on 8 vCPUs (AMD EPYC).", "rev-vdW-DF2 single point of a molecule in our DFT code, with a search for lower electronic states, 2 runs (3 to 6 atoms): 28 to 54 s each on 8 vCPUs (AMD EPYC).", "RPBE single point of a molecule in our DFT code, with a search for lower electronic states, 2 runs (3 to 6 atoms): 14 to 25 s each on 8 vCPUs (AMD EPYC).", "HSE06-D3(BJ) single point of a molecule in our DFT code, with a search for lower electronic states (6 atoms): 60 s on 8 vCPUs (AMD EPYC).", "a run of our DFT code that needed more memory (6 atoms): 106 s on 8 vCPUs (AMD EPYC).", "ωB97M-V single point of a molecule in our DFT code, with a search for lower electronic states, 2 runs (6 to 9 atoms): 123 to 394 s each on 16 vCPUs (AMD EPYC).", "r²SCAN+rVV10 single point of a molecule in our DFT code, with a search for lower electronic states (9 atoms): 332 s on 16 vCPUs (Intel Xeon).", "rev-vdW-DF2 single point of a molecule in our DFT code, with a search for lower electronic states (9 atoms): 112 s on 16 vCPUs (Intel Xeon).", "RPBE single point of a molecule in our DFT code, with a search for lower electronic states (9 atoms): 77 s on 16 vCPUs (AMD EPYC).", "HSE06-D3(BJ) single point of a molecule in our DFT code, with a search for lower electronic states (9 atoms): 131 s on 16 vCPUs (AMD EPYC).", "HSE06-D3(BJ) single point of a molecule in our DFT code, with a search for lower electronic states (3 atoms): 13 s on one H200.", "ωB97M-V single point of a molecule in our DFT code, with a search for lower electronic states (3 atoms): 22 s on one H200.", "r²SCAN+rVV10 single point of the bulk crystal in our DFT code, with a search for lower electronic states (3 atoms): 4 s on 16 vCPUs (AMD EPYC).", "rev-vdW-DF2 single point of the bulk crystal in our DFT code, with a search for lower electronic states (3 atoms): 5 s on 16 vCPUs (AMD EPYC).", "RPBE single point of the bulk crystal in our DFT code, with a search for lower electronic states (3 atoms): 4 s on 16 vCPUs (AMD EPYC).", "HSE06-D3(BJ) single point of the bulk crystal in our DFT code, with a search for lower electronic states (3 atoms): 46 s on 16 vCPUs (AMD EPYC).", "ωB97M-V single point of the bulk crystal in our DFT code, with a search for lower electronic states (3 atoms): 14 s on one H200."]}